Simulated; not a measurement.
{"formula": "CuFeCl4", "space_group": "P-42c", "property": "relaxed structure and formation energy", "method": {"name": "r²SCAN+U+rVV10 (U = 2.5 eV on Fe)", "program": "dft", "known_error": "On oxides and halides with a U in our tests, it missed measured formation enthalpies by 0.03 eV per atom and volumes by 2% on average. Its competing phases and elements may have used any of our builds. Put on one zero, their energies agreed within 0.13 meV per atom in nine of ten, but about one magnetic run in fifty ended in another state."}, "notes": ["A learned potential took the relaxation's first steps, and DFT finished it. No distortion of lower symmetry was looked for, except any that an order of spins or orbitals brings, so the crystal may be unstable against one.", "The hull is built from a list of measured and predicted phases of these elements, in the same method. Most of those were relaxed by a learned potential and then loosely by DFT, which in a few left the potential's cell as it was.", "The energies of the metals with a U, and of O₂, F₂ and Cl₂, each have a shift that is fitted to measured formation enthalpies.", "The formation energy is relative to fcc Cu, Fe's fitted energy and Cl₂'s fitted energy.", "r²SCAN binds monovalent Cu in halides too weakly against divalent Cu and the metal, by 0.3 to 0.5 eV for each Cu atom in our tests against measurement. So it makes the real CuCl, CuBr and CuI unstable, and halides with less Cu too stable.", "Its gap is called direct or indirect in the zone of the magnetic cell, which is 4 times as large as the crystal's primitive cell and folds its bands.", "In our tests on five chlorides and bromides, the gap in r²SCAN with a U was up to 1.5 eV too narrow.", "r²SCAN+U+rVV10 can choose the wrong magnetic order, or give one to a crystal that really has none."], "structure": {"cell": {"a": 5.252, "c": 10.205}, "sites": [["Cu", "2e", 0, 0, 0], ["Fe", "2b", 0.5, 0, 0.25], ["Cl", "8n", 0.2504, 0.2573, 0.6257]], "relaxed_in": "r²SCAN+U+rVV10 (U = 2.5 eV on Fe)", "before_relaxation": {"source": "a calculated one from the Alexandria database", "space_group": "P-42c", "cell": {"a": 5.599, "c": 10.146}, "sites": [["Cu", "2e", 0, 0, 0], ["Fe", "2b", 0.5, 0, 0.25], ["Cl", "8n", 0.2253, 0.2637, 0.6232]]}}, "values": {"formation_energy_eV_per_atom": -0.902, "energy_above_hull_meV_per_atom": 72, "band_gap_eV": 1.04, "gap_is_direct": true, "least_direct_gap_eV": 1.04, "density_g_per_cm3": 3.08, "volume_Å3_per_atom": 23.45, "magnetic_order": "antiferromagnetic", "kind_of_order_is_decided_in_this_method": true, "net_moment_μB_per_formula_unit": 0.0, "dimensions_of_bonding": 3, "is_polar": false, "nearest_neighbours_Å": {"Fe–Cl": 2.23, "Cu–Cl": 2.28}, "neighbours": {"Cu": "4 Cl at 2.28 Å [CuCl₄ tetrahedron]", "Fe": "4 Cl at 2.23 Å [FeCl₄ tetrahedron]", "Cl": "1 Fe at 2.23 Å and 1 Cu at 2.28 Å (Fe–Cl–Cu 109°)"}, "shortest_distances_of_other_pairs_Å": {"Cu–Fe": 3.66}, "lowest_mixture_of_other_formulas": [{"formula": "CuCl2", "space_group": "C2/m", "share_of_atoms": 0.5, "formation_energy_eV_per_atom": -0.73, "structure_is_from": "the Materials Project"}, {"formula": "FeCl2", "space_group": "C2/m", "share_of_atoms": 0.5, "formation_energy_eV_per_atom": -1.217, "structure_is_from": "the Materials Project"}], "energy_above_that_mixture_meV_per_atom": 72}, "notes_on_the_results": {"notes": ["Through its 4 Cl, Cu shares corners with 4 Fe. Through its 4 Cl, Fe shares corners with 4 Cu.", "Another structure of this formula, one from Alexandria in space group I-4, lies 1 meV per atom above the crystal, which counts as a tie, and has nearly the same volume.", "Occupations of the d shells' natural orbitals, out of 1 for each spin, with U = 2.5 eV on Fe: Fe, majority 1.00 × 5 and minority 0.26 × 2, 0.22, 0.17, 0.13."]}, "run_times": {"relaxation_and_ground_state": ["The learned potential PET-OMat, first guess at the structure, which DFT may not use (12 atoms): 9 s on 4 vCPUs (AMD EPYC).", "r²SCAN+U+rVV10 single point, 5 runs (12 atoms, spin-polarised): from 16 s (36 k-points) to 67 s (128 k-points) on 4 vCPUs (Intel Xeon), summing to 2.4 min.", "r²SCAN+U+rVV10 single point, 8 runs (spin-polarised): from 8 s (24 atoms, 32 k-points, light settings) to 72 s (24 atoms, 64 k-points) on 16 vCPUs, summing to 3.4 min.", "r²SCAN+U+rVV10 relaxation (12 atoms, 64 k-points, spin-polarised, 6 steps): 10 s on 16 vCPUs (AMD EPYC).", "r²SCAN+U+rVV10 single point (12 atoms, 64 k-points, light settings): 35 s on 4 vCPUs (Intel Xeon).", "r²SCAN+U+rVV10 single point with band energies, 2 runs (48 atoms, 32 k-points, spin-polarised): 66 s (bands at 3 k-points) and 2.0 min (bands at 30 k-points) on 16 vCPUs (Intel Xeon).", "Together these used 2.0 vCPU-hours."]}}